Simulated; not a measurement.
{"formula": "LaNiRhSbP", "space_group": "P4/nmm", "property": "plasma frequency and Fermi velocity", "method": {"name": "r²SCAN", "program": "The DFT code and BoltzTraP2 26.3.1", "known_error": "In our tests on 28 metals, its plasma frequencies missed the measured ones by 13% in the median and were mostly too high, most of all in the magnets Fe and FeSn, at 1.7 and 2.6 times the measured."}, "notes": ["BoltzTraP2 interpolated the bands from 4807 irreducible k-points. The sums over the Fermi surface are at 300 K, without spin–orbit coupling. The plasma frequency is Drude's, unscreened. All electrons are taken to have one mean free path λ, which isn't calculated. Correlations that make electrons heavier are left out."], "values": {"plasma_frequency_eV": 2.23, "rms_fermi_velocity_1e5_m_per_s": 3.16, "resistivity_times_mean_free_path_1e-16_ohm_m2": 37.7, "lowest_plasma_frequency_eV": 1.89, "highest_plasma_frequency_eV": 2.38, "resistivity_times_mean_free_path_along_best_axis_1e-16_ohm_m2": 32.0, "resistivity_times_mean_free_path_along_worst_axis_1e-16_ohm_m2": 58.2}, "structure": {"origin_choice": 2, "cell": {"a": 4.322, "c": 9.932}, "sites": [["La", "2c", 0.25, 0.25, 0.2776], ["Ni", "2c", 0.25, 0.25, 0.5879], ["Rh", "2a", 0.75, 0.25, 0], ["Sb", "2c", 0.25, 0.25, 0.8507], ["P", "2b", 0.75, 0.25, 0.5]], "relaxed_in": "r²SCAN", "starting_structure": "a calculated one from the Open Quantum Materials Database"}, "ground_state": {"method": "r²SCAN", "program": "dft", "energy_above_hull_meV_per_atom": 40, "magnetic_order": "none"}, "notes_on_the_results": {"notes": ["The plasma frequency is 2.38 eV in the ab plane and 1.89 along c, with a root mean square of 2.23. On their own k-mesh, these sums have 0.35 states per eV and atom at the Fermi level.", "The resistivity times λ is 32.0 × 10⁻¹⁶ Ω m² in the ab plane and 58.2 along c, with a harmonic mean of 37.7."]}, "run_times": {"this_property": ["r²SCAN single point with band energies (10 atoms, 256 k-points, bands at 50 k-points): 29 s on 4 vCPUs (Intel Xeon).", "r²SCAN single point with band energies, 14 runs (10 atoms, 256 k-points): from 6 s (bands at 288 k-points) to 63 s (bands at 1,202 k-points) on 16 vCPUs, summing to 6.7 min.", "BoltzTraP2, band interpolation and Boltzmann transport, 5 runs (10 atoms, 6 bands): from 3 s (50 irreducible k-points) to 20 s (1,771 irreducible k-points) on 4 vCPUs (AMD EPYC), summing to 38 s.", "BoltzTraP2, band interpolation and Boltzmann transport (10 atoms, 6 bands, 4,807 irreducible k-points): 96 s on 32 vCPUs (AMD EPYC).", "Together these used 2.7 vCPU-hours."]}}